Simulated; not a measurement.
{"formula": "Na2In2(HPO4)4·H2O", "space_group": "P-1", "property": "band gap", "method": {"name": "HSE06, without phonons or spin–orbit coupling, but for the values that name the coupling", "program": "dft", "known_error": "In our tests on crystals other than halides to which it gave 4 to 6 eV, HSE06 missed 14 measured band gaps by 0.4 eV on average, nearly always too narrow, and 28 edges of absorption by as much, either way."}, "notes": ["Coordinates of k are in the reciprocal axes of the conventional cell."], "structure": {"cell": {"a": 9.367, "b": 9.247, "c": 9.4, "alpha": 61.36, "beta": 89.85, "gamma": 80.61}, "sites": [["Na", "2i", 0.1894, 0.4834, 0.2979], ["Na", "2i", 0.2592, 0.9194, 0.1803], ["In", "2i", 0.1294, 0.2644, 0.7836], ["In", "2i", 0.3685, 0.7509, 0.7051], ["H", "2i", 0.0461, 0.1096, 0.2935], ["H", "2i", 0.1267, 0.117, 0.5125], ["H", "2i", 0.2175, 0.5501, -0.0116], ["H", "2i", 0.3854, 0.6149, 0.4009], ["H", "2i", 0.4942, 0.0482, 0.2009], ["H", "2i", 0.4531, 0.5964, 0.2569], ["P", "2i", 0.0828, 0.6929, 0.5432], ["P", "2i", 0.0947, 0.8517, 0.909], ["P", "2i", 0.3631, 0.3426, 0.9939], ["P", "2i", 0.3845, 0.1608, 0.5828], ["O", "2i", 0.0456, 0.0646, 0.2171], ["O", "2i", 0.0446, 0.6898, 0.3884], ["O", "2i", 0.0396, 0.1762, 0.435], ["O", "2i", 0.0521, 0.7364, 0.0766], ["O", "2i", 0.0799, 0.5289, 0.6977], ["O", "2i", 0.1605, 0.992, 0.9086], ["O", "2i", 0.1946, 0.7427, 0.8544], ["O", "2i", 0.2266, 0.7543, 0.5285], ["O", "2i", 0.2563, 0.431, 0.0718], ["O", "2i", 0.2719, 0.2898, 0.6007], ["O", "2i", 0.2892, 0.2212, 0.9669], ["O", "2i", 0.3114, 0.0226, 0.5852], ["O", "2i", 0.364, 0.6382, 0.2909], ["O", "2i", 0.4094, 0.4788, 0.8375], ["O", "2i", 0.4508, 0.259, 0.4246], ["O", "2i", 0.4932, 0.2359, 0.1196], ["O", "2i", 0.4929, 0.9245, 0.2718]], "relaxed_in": "r²SCAN", "starting_structure": "a measured one from the Crystallography Open Database"}, "values": {"band_gap_eV": 5.99, "gap_type": "indirect", "valence_top_at": "zone-boundary point k = (0.5, 0.5, 0.5)", "conduction_bottom_at": "Γ", "least_direct_gap_eV": 6.08, "least_direct_gap_at": "Γ", "band_gap_with_spin_orbit_eV": 5.99}, "ground_state": {"method": "r²SCAN", "program": "dft", "energy_above_hull_meV_per_atom": 0, "band_gap_eV": 4.82, "magnetic_order": "none"}, "notes_on_the_results": {"notes": ["Spin–orbit coupling doesn't change the gap in r²SCAN on this structure, and so is taken not to change HSE06's."]}, "run_times": {"this_property": ["HSE06 single point with band energies (62 atoms, 8 k-points, bands at 4 k-points): 32 s on 32 vCPUs (AMD EPYC).", "r²SCAN+SOC single point with band energies (62 atoms, 18 k-points, with a search for the band edges over many further k-points): 51 s on 16 vCPUs (AMD EPYC).", "Together these used 31 vCPU-minutes.", "Of these, the runs added for a study of the band edges with spin–orbit coupling (methods run: r²SCAN+SOC) used 14 vCPU-minutes.", "A calculation may also rest on runs that weren't added for it."]}}